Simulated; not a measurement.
{"formula": "K2CdZrO4", "space_group": "P2/m", "property": "refractive index and optical absorption", "method": {"name": "r²SCAN by independent particles, moved to HSE06's gap, without excitons, local fields, phonons or spin–orbit coupling", "program": "dft", "known_error": "In our tests on 54 crystals with direct gaps over 1.2 eV, it missed the refractive index measured below the gap by 3% on average, while Abbe numbers were about a quarter too high, and absorption near the edge was often only half the measured."}, "notes": ["The onsets share the error of HSE06's gap. In our tests on 31 oxides and halides of Zn, Cd, Ga, In, Ge, Sn or Sb, HSE06's gap was nearly always narrower than the measured one, by 0.55 eV on average.", "The remaining notes are on the crystal's structure and ground state.", "The gap in r²SCAN is typically 20 to 30% too narrow, by our tests."], "structure": {"cell": {"a": 5.894, "b": 3.304, "c": 6.464, "beta": 108.71}, "sites": [["K", "1a", 0, 0, 0], ["K", "1e", 0.5, 0.5, 0], ["Cd", "1f", 0, 0.5, 0.5], ["Zr", "1g", 0.5, 0, 0.5], ["O", "2m", 0.2592, 0, 0.6814], ["O", "2n", 0.3022, 0.5, 0.3098]], "relaxed_in": "r²SCAN", "starting_structure": "a calculated one from the Alexandria database"}, "values": {"refractive_index_at_long_wavelengths": 1.9, "electronic_permittivity": 3.62, "refractive_index_at_589_nm": 1.94, "refractive_index_at_589_nm_by_polarisation": {"nearly perpendicular to the ab plane": 1.86, "along b": 1.97, "at 10° from a": 1.99}, "birefringence_at_long_wavelengths": 0.113, "birefringence_at_589_nm": 0.128, "abbe_number": 32, "onset_of_direct_absorption_at_1_per_μm_eV": 4.64, "onset_above_band_gap_eV": 0.68, "onset_of_direct_absorption_at_10_per_μm_eV": 5.34, "direct_absorption_at_589_nm_per_μm": 0, "efficiency_of_an_ideal_solar_cell_0.5_μm_thick_by_direct_absorption_percent": 0.0}, "ground_state": {"method": "r²SCAN", "program": "dft", "energy_above_hull_meV_per_atom": 14, "magnetic_order": "none"}, "notes_on_the_results": {"notes": ["Every transition is moved up by 0.95 eV, which makes the least direct gap 4.49 eV, as in HSE06. The band gap in HSE06 is 3.95 eV, and without phonons nothing is absorbed between the two.", "The transition across r²SCAN's least direct gap, at Γ, is forbidden or nearly so: its Kane energy 2|p|²/m is under 0.01 eV. The first transition at that point whose mean Kane energy is 1 eV or more lies 0.46 eV higher.", "Some polarisation reaches 1 per μm at 4.59 eV, and at 4.99 eV all of them do, a spread of 0.41 eV. The first polarisation lies along b and the last nearly perpendicular to the ab plane, 90° apart.", "Up to 11 eV, the mean ε₂, smoothed by 0.1 eV, has peaks of 3.8 at 6.4 eV, 3.8 at 7.1 eV and 3.6 at 8.2 eV."]}, "run_times": {"this_property": ["HSE06 single point with band energies (8 atoms, 50 k-points, bands at 5 k-points): 10 s on 16 vCPUs (Intel Xeon).", "r²SCAN single point with independent-particle optics (8 atoms, 140 k-points, 70-point k-mesh for the optics, 68 bands, k·p interpolation between the k-points): 50 s on 4 vCPUs (Intel Xeon).", "r²SCAN single point with independent-particle optics (8 atoms, 140 k-points, 1 k-point for the optics, 20 empty bands): 17 s on 4 vCPUs (Intel Xeon).", "Together these used 7.1 vCPU-minutes."]}}